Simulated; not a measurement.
{"formula": "MgIn2SnAs4", "space_group": "I-42m", "property": "point defect", "of": {"defect": "As vacancy"}, "method": {"name": "r²SCAN+rVV10 supercell at one k-point, searched from several starting structures in PBEsol, corrected for its size, and set against HSE06's band edges", "program": "VASP 6.6.1, with our DFT code for the band edges and the permittivity, and pydefect 0.10.1 for the correction", "known_error": "Seven anion vacancies' levels were 0.6 eV from measured ones on average; formation energies were 0.5 eV off for Schottky and Frenkel pairs, nearly all in halides, and a like calculation of neutral oxygen vacancies was 0.8 eV off."}, "notes": ["Charges from +3 to −3 were calculated, in a supercell of 48 atoms whose images lie 11.3 Å apart. There, at one mean-value k-point, away from Γ, VASP relaxed 20 defect structures with PBEsol, and then, with r²SCAN+rVV10, the best at each charge that the defect held. A relaxation stops, often at its first step in the second functional, once it is predicted to gain under 4 meV more in the first or 8 meV in the second, and that gain is counted. One that runs out of steps may have up to 50 meV left. The size correction (after Kumagai and Oba) uses a static permittivity of 13.5 to 13.7 by axis."], "caution": "Some of these results are doubtful; see the notes after them.", "structure": {"cell": {"a": 6.075, "c": 12.02}, "sites": [["Mg", "2a", 0, 0, 0], ["In", "4d", 0, 0.5, 0.25], ["Sn", "2b", 0, 0, 0.5], ["As", "8i", 0.2493, 0.2493, 0.1229]], "relaxed_in": "r²SCAN+rVV10", "starting_structure": "a calculated one, made by putting other elements into a structure from the Materials Project or the Crystallography Open Database and relaxing it with the learned potential PET-OMat"}, "values": {"host_band_gap_eV": 0.92, "stable_charges": [1, -1], "further_charges_may_be_stable": true, "transition_levels": [{"charges": "+1/-1", "above_valence_band_eV": 0.73, "below_conduction_band_eV": 0.19}], "formation_energy_with_fermi_level_at_valence_band_top_eV": {"+3": 1.93, "+2": 1.74, "+1": 1.5, "0": 2.28, "-1": 2.96, "-2": 4.47}, "formation_energy_with_fermi_level_in_mid_gap_eV": 1.96, "growth_for_these_energies": {"favours_the_defect": "most", "chemical_potentials_from_elements_at_0_K_eV": {"As": -0.23}, "in_equilibrium_with": ["elemental Sn", "solid InAs from the Materials Project", "solid Mg₃As₂ from the Materials Project"]}, "opposite_growth": {"chemical_potentials_from_elements_at_0_K_eV": {"As": -0.03}, "in_equilibrium_with": ["solid InAs from the Materials Project", "solid MgAs₄ from the Materials Project", "solid SnAs₃ (structure by analogy)"], "adds_to_formation_energy_eV": 0.2}, "capture_of_a_carrier": {"charge_before": -1, "captures": "hole", "zero_phonon_line_eV": 0.68, "relaxation_energy_eV": 0.24, "mean_phonon_energy_meV": 12, "huang_rhys_factor": 19.3, "classical_barrier_to_nonradiative_capture_eV": 0.21, "emission_peak_if_radiative_eV": 0.44, "emission_width_at_300_K_eV": 0.26}}, "ground_state": {"method": "r²SCAN+rVV10", "program": "our DFT code", "energy_above_hull_meV_per_atom": 0, "magnetic_order": "none"}, "notes_on_the_results": {"notes": ["Aligned by the mean electrostatic potential, HSE06's valence-band top lies 0.16 eV below r²SCAN+rVV10's, and its conduction-band bottom 0.13 eV above r²SCAN+rVV10's, whose gap is 0.63 eV with the supercell's settings. These values leave out spin–orbit coupling, which narrows the ground state's gap by 0.10 eV. Unless it is said below, a deep level stays put while those edges move, so its depth changes by that edge's shift.", "The level (+1/−1) takes more than one electron at once, but there the charge 0 lies 0.05 eV higher, so near that a negative U isn't shown.", "At a charge of +1, its nearest Mg (at first 2.60 Å away) moves about 0.15 Å outwards, its nearest Sn (at first 2.61 Å away) moves about 0.55 Å inwards, and its 2 nearest In (at first 2.64 Å away) move about 0.25 Å outwards. At a charge of −1, its nearest Mg (at first 2.60 Å away) moves about 0.35 Å inwards, its nearest Sn (at first 2.61 Å away) moves about 0.35 Å inwards, and its 2 nearest In (at first 2.64 Å away) move about 0.35 Å inwards.", "At a charge of +3 it or the atoms near it can rearrange, but the best such structure that was found misses being stable by 0.43 eV where it comes nearest: its nearest Mg (at first 2.60 Å away) moves about 0.4 Å outwards, its nearest Sn (at first 2.61 Å away) moves about 0.5 Å outwards, and its 2 nearest In (at first 2.64 Å away) move about 0.55 Å outwards.", "At a charge of −1 the defect can capture a hole from the valence-band top, which frees 0.68 eV. The atoms then move, by 6.5 amu^½ Å in mass-weighted distance, and give 0.24 eV to phonons, so the emission peaks at 0.44 eV. Of that relaxation, 0.03 eV is the correction for the cell's size, mostly for the ions' polarisation beyond it. The motion and its forces are only those within the cell. By the forces that set off that motion, the phonons' mean energy is 12 meV, and so the Huang–Rhys factor is 19. That makes the band 0.13 eV wide at half its height in the cold, and 0.26 eV at 300 K. The two states' parabolas cross 0.21 eV up, which is the classical barrier to capture without light. Any error in HSE06's gap passes into these energies. This capture is at the level (0/−1), 0.68 eV above the valence-band top and 0.23 eV below the conduction-band bottom. That isn't among the levels above, since the state at a charge of 0 misses being stable by 0.05 eV where it comes nearest. In that state, with one unpaired electron, its nearest Mg (at first 2.60 Å away) moves about 0.1 Å inwards, its nearest Sn (at first 2.61 Å away) moves about 0.3 Å inwards, and its 2 nearest In (at first 2.64 Å away) move by 0.2 to 0.4 Å inwards. Stiff modes rule the phonons' mean energy, so the Huang–Rhys factor is a lower bound. In our tests in GaN, this method's emission peaks were 0.15 to 0.9 eV too low.", "With the Fermi level at the valence-band top, the formation energy is 6.20 eV at a charge of −3. By these runs that charge is never stable, and in a larger cell the defect may not keep it.", "The remaining notes are on the crystal's structure and ground state.", "At its size, the gap in r²SCAN+rVV10 is typically 20 to 40% too narrow, by our tests, and can be under half the real one."]}, "run_times": {"this_property": ["Our DFT code, r²SCAN single point, 2 runs (8 atoms): 7 s (75 k-points) and 7 s (200 k-points) on 4 vCPUs.", "Our DFT code, r²SCAN single point with band energies, 3 runs (8 atoms): from 8 s (5×5×5 k-mesh, bands at 3 k-points) to 20 s (5×5×5 k-mesh, bands at 70 k-points) on 4 vCPUs, summing to 36 s.", "Our DFT code, HSE06 single point (8 atoms, 75 k-points): 20 s on 16 vCPUs (AMD EPYC).", "Our DFT code, r²SCAN DFPT Γ-point phonons, permittivity and Born charges with their ground state (8 atoms, 200 k-points, further k-points of its own for the field's response): 6 s on one H100 GPU.", "pydefect, finite-size charge corrections, 25 runs: 1 to 3 s each on 4 vCPUs, summing to 49 s.", "Its runs, timed or not, include those on the perfect crystal, and any on an element, but not those behind its hull of competing phases."]}}